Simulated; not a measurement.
{"formula": "Pd5Zn2In", "space_group": "Pbam", "property": "orbital make-up of the electronic states", "method": {"name": "r²SCAN, with Löwdin's projections of the states", "program": "our DFT code", "known_error": "In our tests on 61 crystals, our DFT code and VASP agreed within 0.05 eV on a centre and 1 point on a share nine times in ten, but another choice of orbitals often changes a share by 10 to 60% of itself, and typically moves a centre by 0.1 eV, or by 0.3 for an early metal's d and 0.7 for a metal's p."}, "notes": ["Our DFT code projects the states on free atoms' orbitals, made orthogonal by Löwdin's method, and our own script averages over energy, so counts and shares are approximate.", "A shell's centre is the mean energy of the middle 80% of its filled states, over all its element's atoms, and its marks are the means around their 10% and 90% points. Its count includes its share of the bonds, so a formally empty shell has one too.", "In our tests against measurement (in arXiv:1505.05245 and arXiv:2007.11150), r²SCAN put the d states of Zn and Cd 1.6 to 3.2 eV too high.", "Energies are from the Fermi level, and states are counted down to −12 eV, or −17 for Zn 3d, In 5s and In 5p. A shell may have gaps between its marks, so its centre is a mean and needn't be a level. Weight in a distant band can pull a mark far out, and the centre too.", "Densities of states are of both spins, and are converged to about 5%, except beside narrow peaks and in dips. Those at the Fermi level are averaged over about 0.1 eV, so beside a steep edge they take in its tail.", "The rest of the states lies in shells that aren't named, such as most elements' outer s, or in no orbital, as between the atoms. Most metals' empty p shells aren't projected on, so their neighbours' counts and shares take in part of that weight.", "These states are calculated without spin–orbit coupling, which would split In 5p."], "structure": {"cell": {"a": 5.489, "b": 10.802, "c": 4.089}, "sites": [["Pd", "2a", 0, 0, 0], ["Pd", "4g", 0.0749, 0.2566, 0], ["Pd", "4h", 0.207, 0.6179, 0.5], ["Zn", "4h", 0.1799, 0.8611, 0.5], ["In", "2c", 0, 0.5, 0]], "relaxed_in": "r²SCAN", "starting_structure": "a calculated one from the Alexandria database"}, "values": {"filled_shells": {"Pd 4d": {"electrons_per_atom": 9.5, "centre_eV": -2.69, "lower_mark_eV": -4.6, "upper_mark_eV": -1.1}, "Zn 3d": {"electrons_per_atom": 10.0, "centre_eV": -7.06, "lower_mark_eV": -7.2, "upper_mark_eV": -6.5}, "In 5s": {"electrons_per_atom": 1.2, "centre_eV": -6.33, "lower_mark_eV": -8.3, "upper_mark_eV": -1.6}, "In 5p": {"electrons_per_atom": 2.3, "centre_eV": -3.54, "lower_mark_eV": -6.5, "upper_mark_eV": -0.5}}, "states_at_the_fermi_level_per_eV_per_atom": 0.25, "mean_states_per_eV_per_atom_in_ranges_from_the_fermi_level": {"−1.5 to 0 eV": 0.88, "−0.3 to 0 eV": 0.33, "0 to 0.3 eV": 0.21, "0 to 1.5 eV": 0.26}, "shares_at_the_fermi_level_percent": {"Pd 4d": 44, "In 5p": 20, "In 5s": 2, "Zn 3d": 1, "the rest": 32}, "states_at_the_fermi_level_per_eV_per_atom_of_its_element": {"Pd 4d": 0.18, "Zn 3d": 0.009, "In 5s": 0.046, "In 5p": 0.41}}, "ground_state": {"method": "r²SCAN", "program": "our DFT code", "energy_above_hull_meV_per_atom": 50, "magnetic_order": "none"}, "notes_on_the_results": {"notes": ["Within 1.5 eV of the Fermi level the density of states, per eV and atom and averaged over about 0.1 eV, is highest (1.61) at the lower end of that range. Within 1.5 eV of the Fermi level it is lowest (0.18) at +0.45 eV.", "The remaining notes are on the crystal's structure and ground state.", "The crystal lies 50 meV per atom above another structure of this formula, one built by analogy with a form of Pd₅Zn₂Tl, in space group I4/mmm."]}, "run_times": {"this_property": ["Our DFT code, r²SCAN single point with density of states (16 atoms, 252 k-points, 1,152-point k-mesh for the density of states): 73 s on 16 vCPUs (Intel Xeon)."]}}